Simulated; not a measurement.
{"film": "amorphous Ga–Zn oxide (Ga:Zn = 2:1)", "defect": "an oxygen vacancy", "method": "Plane-wave PAW DFT in VASP 6.6.1, with the potentials In_d, Ga_d_GW, Zn, O and H, at 450 eV, in a periodic amorphous cell of about 72 metal atoms, made self-consistent at the one k-point (¼, ¼, ¼). Each run begins with a rough one in PBEsol, which in a charged cell gives a BRMIX warning, as it starts from neutral atoms. Every run is a single point at a structure that r²SCAN relaxed in our DFT code, in a cell that a learned potential had quenched. A defect's structure is a minimum from a search about one site. It needn't be the lowest there, nor its charge the stable one. The cell has one defect for about 100 O, and a uniform background cancels any charge. Its O are matched to the perfect film's by the least movement, which also names any vacant site, and a distance from the defect is from the nearest of that site and its H. The O K edge is the absorption of X-rays by one O's 1s electron, in the dipole approximation, as the mean of three polarisations. The cell is made self-consistent, without spin, with a whole 1s electron or half of one taken from that O and from the cell, in the meta-GGA r²SCAN or LAK. With that density held, the empty levels are found at four special k-points. A line's energy is its level, plus the cost in total energy of the whole hole in the same functional, plus one constant for each method, which puts crystalline ZnO's highest peak at 537.6 eV, the median of seven published spectra, which span 1.1 eV. Lines are Gaussians, 1 eV wide at half height, and there are no vibrations or excitations of a second electron. Everything is for 528 to 548 eV. The edge is where the cross-section first reaches 0.25 Mb, the mean energy is weighted by it, and a peak is a maximum that stands out by 3% of the highest. An initial-state shift is the depth of r²SCAN's 1s level with no hole, less the mean in the perfect cell. For that, the levels of the half of the atoms that lie furthest from the defect are aligned with the perfect cell's. The O is the hydroxyl's, or at a vacancy the one within 4 Å whose level the vacancy changes most, up or down. It's compared with the O at the same site of the perfect film. A film's spectrum would be the mean over all its O. The initial-state shifts aren't corrected for the charged defect's periodic images or background. In, Ga and Zn count as bonded to O within 2.65, 2.35 and 2.5 Å, and to H within 2.45, 2.2 and 2.25, and H to O within 1.3.", "film's_making": "The film is modelled by 8 cubic, periodic and stoichiometric cells of 168 atoms, with no surface and no hydrogen of their own. A learned potential cooled each from a melt, at 10 K/ps from 1,900 to 700 K, at no pressure. r²SCAN relaxed the cells to zero pressure, though a cube keeps a shear stress of about 1 GPa, and aged them: it put a vacancy (neutral, and +2) or a proton at each O, or a hydride beside each metal atom, relaxed, undid that and relaxed again, and kept any form that was over 0.04 eV lower with no O–O or metal–metal bond. A wider search can still find lower ones. A sputtered or ALD film isn't made so, and its structure may differ.", "known_errors": "At three sites in r²SCAN with a whole hole, a 3×3×3 mesh in place of the four k-points changed the cross-section by 1% on average, and moved the edge and peaks by at most 0.1 eV, though a faint peak can come or go. No larger cell was tried, and no second code has repeated a spectrum.", "lab_check": "Six measured peaks of crystalline β-Ga₂O₃, In₂O₃ and Mg(OH)₂ were compared with our nearest ones. On the scale that we had fixed beforehand, from the highest peaks of ZnO and MgO, r²SCAN's with a whole hole were 1.0 eV off on average, or 30% of the peaks' spacing, which misses our bar of 15%. That matched different peaks of MgO, so after seeing the spectra we set the scale here on ZnO alone. On it the miss is 0.5 eV (15%) with a whole hole in either functional, which is no fresh test. Half a hole does as well on the oxides, but gives no separate first peak in the hydroxide. The heights weren't checked, and we found no measured spectrum of a film like these or of a defect.", "series": "O K edges: oxygen vacancies in amorphous Ga–Zn oxide (Ga:Zn = 2:1)", "cell": {"name": "cell 3, site 103", "atoms_with_no_defect": "Ga48 Zn24 O96", "side_Å": 12.69, "film's_density_g/cm³": 5.08}, "charge": "+2", "metals_about_the_vacant_site_in_the_perfect_film": "Ga2Zn", "atoms_within_4_Å_of_the_defect_or_described_below,_by_their_numbers_in_this_cell,_xyz_in_Å": "the vacant site: 0.00 0.00 0.00; Zn 57: 2.27 0.85 -0.21; Ga 30: -0.10 2.30 1.04; O 138: -1.00 -1.80 -1.65; O 160: 0.85 2.49 -0.72; Ga 42: -1.91 -0.28 -2.05; O 163: 1.74 1.60 1.54; O 144: 2.69 -1.00 -0.12; O 85: -2.84 0.13 -0.52; Ga 6: -0.62 -2.86 -0.23; O 112: 0.99 -1.28 2.46; O 77: -0.70 1.41 2.53; O 162: -1.04 1.26 -2.65; O 111: 1.90 0.61 -2.56; Zn 49: 0.99 0.53 3.07; Ga 41: 2.17 -2.09 1.28; Ga 25: 0.63 1.98 -2.54; O 88: -1.71 2.88 0.22; O 158: 1.06 -3.26 0.32; O 102: -1.78 -3.02 1.25; Ga 11: -3.23 1.92 -0.08", "O": "atom 160", "is": "the most changed O within 4 Å", "neighbours_(and_how_many_O_each_metal_has)": "Ga at 1.90 Å (4 O), Ga at 1.90 Å (4 O), Ga at 2.01 Å (5 O), Zn at 2.22 Å (5 O)", "from_the_defect_Å": 2.72, "in_the_perfect_film": "Ga at 1.84 Å (4 O), Ga at 1.87 Å (4 O), Ga at 2.05 Å (5 O), Zn at 2.37 Å (6 O)", "moved_from_there_Å": 0.16, "initial-state_shift_in_r²SCAN_eV": 0.66, "of_which_the_change_from_the_perfect_film_eV": 0.42, "absorption_in_the_perfect_film": {"cross-section_in_Mb_at_every_0.5_eV_from_528_eV": {"r²SCAN, whole hole": "0.00 0.00 0.00 0.00 0.00 0.00 0.00 0.01 0.03 0.10 0.25 0.45 0.74 1.08 1.16 1.06 1.02 1.02 0.98 0.84 0.70 0.68 0.81 0.93 0.94 0.90 0.77 0.61 0.54 0.46 0.35 0.29 0.27 0.25 0.24 0.23 0.20 0.20 0.22 0.28 0.32", "r²SCAN, half a hole": "0.00 0.00 0.00 0.00 0.00 0.00 0.00 0.02 0.05 0.12 0.22 0.35 0.56 0.79 0.96 1.02 1.07 1.12 1.07 0.93 0.79 0.81 1.01 1.17 1.27 1.23 1.04 0.90 0.83 0.65 0.48 0.42 0.37 0.34 0.31 0.26 0.23 0.25 0.29 0.34 0.34", "LAK, whole hole": "0.00 0.00 0.00 0.00 0.00 0.00 0.00 0.01 0.05 0.13 0.27 0.46 0.75 1.04 1.11 1.04 1.00 0.98 0.93 0.81 0.68 0.65 0.77 0.88 0.89 0.84 0.73 0.59 0.53 0.46 0.35 0.29 0.26 0.25 0.24 0.22 0.20 0.19 0.22 0.28 0.32"}, "peaks_in_eV_(and_Mb)": {"r²SCAN, whole hole": "534.9 (1.17), 539.9 (0.94)", "r²SCAN, half a hole": "536.5 (1.12), 540.1 (1.28)", "LAK, whole hole": "534.9 (1.12), 539.8 (0.89)"}, "edge_eV": {"r²SCAN, whole hole": 533.0, "r²SCAN, half a hole": 533.16, "LAK, whole hole": 532.93}, "mean_energy_eV": {"r²SCAN, whole hole": 538.7, "r²SCAN, half a hole": 539.24, "LAK, whole hole": 538.68}}, "absorption_with_the_defect": {"cross-section_in_Mb_at_every_0.5_eV_from_528_eV": {"r²SCAN, whole hole": "0.00 0.00 0.00 0.00 0.00 0.00 0.00 0.00 0.02 0.09 0.29 0.67 1.08 1.20 1.13 0.96 0.82 0.80 0.90 0.92 0.78 0.68 0.81 0.90 0.78 0.67 0.61 0.55 0.50 0.51 0.54 0.48 0.36 0.28 0.28 0.30 0.29 0.28 0.29 0.33 0.33", "r²SCAN, half a hole": "0.00 0.00 0.00 0.00 0.00 0.00 0.00 0.01 0.04 0.12 0.25 0.50 0.81 1.06 1.10 1.00 0.93 0.93 0.99 0.97 0.83 0.82 1.06 1.15 1.03 0.94 0.86 0.75 0.69 0.68 0.69 0.61 0.47 0.40 0.39 0.37 0.35 0.34 0.36 0.38 0.37", "LAK, whole hole": "0.00 0.00 0.00 0.00 0.00 0.00 0.00 0.01 0.03 0.14 0.39 0.76 1.03 1.07 1.03 0.90 0.78 0.79 0.87 0.88 0.74 0.67 0.80 0.87 0.74 0.63 0.58 0.53 0.48 0.50 0.52 0.46 0.35 0.28 0.28 0.29 0.28 0.27 0.29 0.32 0.33"}, "peaks_in_eV_(and_Mb)": {"r²SCAN, whole hole": "534.5 (1.20), 537.3 (0.93), 539.4 (0.90), 543.0 (0.54)", "r²SCAN, half a hole": "534.8 (1.11), 537.2 (1.00), 539.4 (1.15)", "LAK, whole hole": "534.5 (1.07), 537.2 (0.90), 539.4 (0.88), 542.9 (0.52)"}, "edge_eV": {"r²SCAN, whole hole": 532.92, "r²SCAN, half a hole": 532.99, "LAK, whole hole": 532.75}, "mean_energy_eV": {"r²SCAN, whole hole": 538.82, "r²SCAN, half a hole": 539.31, "LAK, whole hole": 538.79}}, "change_from_the_perfect_film_eV": {"edge": {"r²SCAN, whole hole": -0.08, "r²SCAN, half a hole": -0.17, "LAK, whole hole": -0.18}, "mean energy": {"r²SCAN, whole hole": 0.12, "r²SCAN, half a hole": 0.06, "LAK, whole hole": 0.11}}, "run_times": ["r²SCAN ground state, with core levels and field gradients, in VASP, 2 runs (167 to 168 atoms): 544 to 660 s each on 16 vCPUs (AMD EPYC, Intel Xeon).", "r²SCAN single point with a core hole, and its absorption at that density, in VASP, 2 runs (167 to 168 atoms): 1,672 to 1,777 s each on 16 vCPUs (AMD EPYC, Intel Xeon).", "r²SCAN single point with half a core hole, and its absorption at that density, in VASP, 2 runs (167 to 168 atoms): 1,252 to 1,870 s each on 16 vCPUs (AMD EPYC, Intel Xeon).", "LAK single point with a core hole, and its absorption at that density, in VASP, 2 runs (167 to 168 atoms): 1,839 to 1,887 s each on 16 vCPUs (AMD EPYC, Intel Xeon).", "LAK ground state, with core levels and field gradients, in VASP, 2 runs (167 to 168 atoms): 540 to 624 s each on 16 vCPUs (AMD EPYC, Intel Xeon)."]}